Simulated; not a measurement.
{"formula": "Sr8PdBi5", "space_group": "I-4", "property": "electric field gradients and quadrupole couplings", "method": {"name": "r²SCAN+rVV10", "program": "our DFT code", "known_error": "In our tests on 74 crystals, 83 quadrupole couplings of various elements lay typically 10% from the measured ones, and within 25% four times in five, though small ones can be far off."}, "notes": ["The gradients are for atoms at rest. Vzz is the tensor's principal value of largest size. A coupling is the size of eQVzz/h, for the isotope's tabulated quadrupole moment Q (Stone, IAEA, INDC(NDS)-0833, 2021, and for Bi arXiv:2503.19488). A site's number counts its element's sites in the structure's order. The gradients are calculated with harder PAW data than usual, which can change the gradients at elements other than Bi by about a tenth.", "Spin–orbit coupling is left out, which can move the gradients at and beside Bi. In our tests it moved some heavy elements' by next to nothing, and Bi's in Bi₂Se₃ by over half.", "The gradient at Pd is what is left of large parts that cancel. In our repeats of gradients over 0.3 × 10²¹ V/m² that passed our other checks, our DFT code's and VASP's sizes differed by over a quarter at 3 of 36 sites of Pd and 12 of 55 of Pt."], "caution": "Some of these results are doubtful; see the notes after them.", "structure": {"cell": {"a": 9.978, "c": 10.058}, "sites": [["Sr", "8g", 0.0657, 0.3123, 0.9528], ["Sr", "8g", 0.0771, 0.1764, 0.3068], ["Pd", "2a", 0, 0, 0], ["Bi", "2c", 0, 0.5, 0.25], ["Bi", "8g", 0.1272, 0.2479, 0.63]], "relaxed_in": "r²SCAN+rVV10", "starting_structure": "a calculated one from the Alexandria database"}, "values": {"sites": {"Sr1": {"Vzz_1e21_V_per_m2": 3.43, "asymmetry": 0.56, "isotope": "87Sr", "quadrupole_coupling_size_MHz": 25.3, "highest_NQR_line_MHz": 4.11}, "Sr2": {"Vzz_1e21_V_per_m2": 2.8, "asymmetry": 0.76, "isotope": "87Sr", "quadrupole_coupling_size_MHz": 20.7, "highest_NQR_line_MHz": 3.28}, "Pd": {"Vzz_1e21_V_per_m2": -2.85, "asymmetry": 0.0, "isotope": "105Pd", "quadrupole_coupling_size_MHz": 45.4, "highest_NQR_line_MHz": 13.6}, "Bi1": {"Vzz_1e21_V_per_m2": 1.33, "asymmetry": 0.0, "Vzz_axis": "along c", "isotope": "209Bi", "quadrupole_coupling_size_MHz": 13.5, "highest_NQR_line_MHz": 2.26}, "Bi2": {"Vzz_1e21_V_per_m2": 15.0, "asymmetry": 0.52, "Vzz_axis": "at 82° to its shortest bond (to Sr)", "isotope": "209Bi", "quadrupole_coupling_size_MHz": 153, "highest_NQR_line_MHz": 24.9}}}, "ground_state": {"method": "r²SCAN+rVV10", "program": "our DFT code", "energy_above_hull_meV_per_atom": 72, "magnetic_order": "none"}, "notes_on_the_results": {"notes": ["At Bi1, a coarser mesh of k-points changes the gradient by 13%.", "By Löwdin's projections, Bi1's p orbital along the axis of Vzz holds 1.31 electrons, and the two across it 1.29 each on average; Bi2's p orbital along the axis of Vzz holds 1.27 electrons, and the two across it 1.32 each on average. These counts move charge from anions to cations, so they compare only between sites with like neighbours, and to about 0.03 electron. In our tests an imbalance of under 0.2 electron followed the gradient poorly.", "At Sr1, Sr2 and Pd, a coarser mesh of k-points may change the gradient by up to a quarter, or by 0.04 × 10²¹ V/m² where it is small.", "The remaining notes are on the crystal's structure and ground state.", "The ground state's Fermi level lies about 0.2 eV below a gap of about 1.0 eV, with 1 hole between them for every 14 atoms.", "Spin–orbit coupling takes the ground state's density of states at the Fermi level from 0.63 to 0.45 per eV per atom. So large a change may come from a sharp peak, and is then unreliable."]}, "run_times": {"this_property": ["Our DFT code, r²SCAN+rVV10 single point with electric field gradients, 2 runs (14 atoms, 800 eV cutoff): 1.8 min (192 k-points) and 3.8 min (500 k-points) on 16 vCPUs (Intel Xeon).", "Our DFT code, r²SCAN+rVV10 single point (14 atoms, 192 k-points): 44 s on 16 vCPUs (Intel Xeon).", "Together these used 1.7 vCPU-hours."]}}